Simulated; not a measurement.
{"material": "amorphous Dy₀.₈Si₀.₂O₁.₆ on GaN", "family": "amorphous insulators on GaN and silicon carbide", "design": {"channel": "GaN", "host": "Dy", "guest": "Si", "share": 0.2, "nitrogen": 0}, "what": "one periodic stack of amorphous Dy₀.₈Si₀.₂O₁.₆ and GaN(0001), with two interfaces", "formula": "Dy32Ga120H18N120O73Si8", "method": "Quenched from the melt with the learned potential PET-MAD, and partly relaxed in r²SCAN (our DFT code) with the channel's inner planes held. The barriers use this stack's line-up, HSE06 edges for the channel, and dielectric-dependent PBE0 edges for the vibrating glass. The channel is two mirrored halves, whose backs are capped with hydrogen and face each other across a gap.", "check_against_measurements": {"summary": "Barriers for holes were compared with 18 photoemission values from three groups, mostly of simple oxides on GaN. A change of insulator within one group's values was 0.63 eV off, against 1.03 eV for predicting no change, but among the metal oxides alone it was hardly better than predicting no change. Barriers for electrons failed the same check (1.6 eV off, no better than no change), and oxynitrides, the interface's own dipole and the other properties are unchecked.", "properties": {"barrier for holes": {"bar": "missed, with an error in a change of 0.63 eV, where 0.5 was allowed and predicting no change gives 1.03", "least_change_taken_as_resolved": "0.65 eV"}}, "failed": {"barrier for electrons": "an error in a change of 1.63 eV, against a bar of 0.50 and 1.60 for predicting no change"}}, "known_limit": "Against 12 measured cases on GaN and SiC, ten of this method's conduction edges were within about 0.8 eV, as often high as low. MgO's was about 3 eV too low, and that of an oxide of Al and Ti 1.5 eV too high. So a change in the barrier for electrons between insulators was no better than predicting none. Where our DFT code holds a lanthanide's 4f shell in the core, it uses pslibrary's PAW files with an added f projector. That projector was set by agreement with VASP, so a repeat in VASP isn't wholly independent.", "caveats": ["The learned potential treated Dy as Y. DFT has Dy with its 4f shell in the core, so the edges leave out any 4f levels.", "By our own rule, a cell is partly crystallised if its cations' strongest Bragg peak is over half a perfect crystal's. Glassy ones have 0.15 to 0.4 of it, and some lie between.", "The hybrid's gaps of these glasses can miss those of real films by about 2 eV either way. Silica's is 9.9 eV against a measured 8.9 (Afanas'ev and Stesmans, 2000), and MgO's barriers on GaN are 2.3 eV for holes and 0.1 for electrons, against a measured 1.2 and 2.8 (Supardan and colleagues, 2019)."], "quench_ps": 13.8, "partly_crystallised": false, "strongest_bragg_peak_of_the_cations": 0.218, "barriers_ev": {"electrons": 2.397, "holes": 0.57}, "r2scan_gap_at_one_k_point_ev": 2.098, "largest_force_left_ev_angstrom": 0.08, "structure_from_learned_potential": {"lattice_angstrom": [[9.567, 5.524, 0.0], [-9.567, 5.524, 0.0], [0.0, 0.0, 45.743]], "sites_fractional": [["Ga", 0.9973, 0.4987, 0.6139], ["Ga", 0.1666, 0.8311, 0.6134], ["Ga", 0.9986, 0.9976, 0.6039], ["Ga", 0.1584, 0.325, 0.6133], ["Ga", 0.3321, 0.6677, 0.6148], ["Ga", 0.3302, 0.164, 0.614], ["Ga", 0.5001, 0.5039, 0.6149], ["Ga", 0.6669, 0.8339, 0.6152], ["Ga", 0.499, 0.0024, 0.6155], ["Ga", 0.6615, 0.3365, 0.6151], ["Ga", 0.8316, 0.6662, 0.6118], ["Ga", 0.8298, 0.1707, 0.6134], ["N", 0.1656, 0.6649, 0.5994], ["N", 0.3326, 0.9993, 0.5997], ["N", 0.166, 0.1648, 0.5982], ["N", 0.3285, 0.4967, 0.601], ["N", 0.5004, 0.8351, 0.6007], ["N", 0.4947, 0.3339, 0.6], ["N", 0.6653, 0.669, 0.5992], ["N", 0.8319, 0.0016, 0.5996], ["N", 0.6625, 0.1687, 0.6001], ["N", 0.8303, 0.498, 0.5995], ["N", 0.0009, 0.8321, 0.5979], ["N", 0.9969, 0.3326, 0.5989], ["Ga", 0.1668, 0.6659, 0.5569], ["Ga", 0.3338, 0.9999, 0.5571], ["Ga", 0.1692, 0.1688, 0.5553], ["Ga", 0.3333, 0.5001, 0.5576], ["Ga", 0.4995, 0.8335, 0.5576], ["Ga", 0.4998, 0.3339, 0.5573], ["Ga", 0.6658, 0.6668, 0.5568], ["Ga", 0.8303, 0.9999, 0.5558], ["Ga", 0.6652, 0.167, 0.5573], ["Ga", 0.8327, 0.4986, 0.5569], ["Ga", 0.0005, 0.831, 0.5551], ["Ga", 0.9997, 0.3336, 0.5566], ["N", 0.0, 0.5, 0.5426], ["N", 0.1667, 0.8333, 0.5426], ["N", 0.0, 0.0, 0.5426], ["N", 0.1667, 0.3333, 0.5426], ["N", 0.3333, 0.6667, 0.5426], ["N", 0.3333, 0.1667, 0.5426], ["N", 0.5, 0.5, 0.5426], ["N", 0.6667, 0.8333, 0.5426], ["N", 0.5, 0.0, 0.5426], ["N", 0.6667, 0.3333, 0.5426], ["N", 0.8333, 0.6667, 0.5426], ["N", 0.8333, 0.1667, 0.5426], ["Ga", 0.0, 0.5, 0.4998], ["Ga", 0.1667, 0.8333, 0.4998], ["Ga", 0.0, 0.0, 0.4998], ["Ga", 0.1667, 0.3333, 0.4998], ["Ga", 0.3333, 0.6667, 0.4998], ["Ga", 0.3333, 0.1667, 0.4998], ["Ga", 0.5, 0.5, 0.4998], ["Ga", 0.6667, 0.8333, 0.4998], ["Ga", 0.5, 0.0, 0.4998], ["Ga", 0.6667, 0.3333, 0.4998], ["Ga", 0.8333, 0.6667, 0.4998], ["Ga", 0.8333, 0.1667, 0.4998], ["N", 0.1667, 0.6667, 0.4858], ["N", 0.3333, 1.0, 0.4858], ["N", 0.1667, 0.1667, 0.4858], ["N", 0.3333, 0.5, 0.4858], ["N", 0.5, 0.8333, 0.4858], ["N", 0.5, 0.3333, 0.4858], ["N", 0.6667, 0.6667, 0.4858], ["N", 0.8333, 1.0, 0.4858], ["N", 0.6667, 0.1667, 0.4858], ["N", 0.8333, 0.5, 0.4858], ["N", 0.0, 0.8333, 0.4858], ["N", 1.0, 0.3333, 0.4858], ["Ga", 0.1667, 0.6667, 0.443], ["Ga", 0.3333, 1.0, 0.443], ["Ga", 0.1667, 0.1667, 0.443], ["Ga", 0.3333, 0.5, 0.443], ["Ga", 0.5, 0.8333, 0.443], ["Ga", 0.5, 0.3333, 0.443], ["Ga", 0.6667, 0.6667, 0.443], ["Ga", 0.8333, 1.0, 0.443], ["Ga", 0.6667, 0.1667, 0.443], ["Ga", 0.8333, 0.5, 0.443], ["Ga", 0.0, 0.8333, 0.443], ["Ga", 1.0, 0.3333, 0.443], ["N", 0.0, 0.5, 0.4291], ["N", 0.1667, 0.8333, 0.4291], ["N", 0.0, 0.0, 0.4291], ["N", 0.1667, 0.3333, 0.4291], ["N", 0.3333, 0.6667, 0.4291], ["N", 0.3333, 0.1667, 0.4291], ["N", 0.5, 0.5, 0.4291], ["N", 0.6667, 0.8333, 0.4291], ["N", 0.5, 0.0, 0.4291], ["N", 0.6667, 0.3333, 0.4291], ["N", 0.8333, 0.6667, 0.4291], ["N", 0.8333, 0.1667, 0.4291], ["Ga", 0.0, 0.5, 0.3863], ["Ga", 0.1667, 0.8333, 0.3863], ["Ga", 0.0, 0.0, 0.3863], ["Ga", 0.1667, 0.3333, 0.3863], ["Ga", 0.3333, 0.6667, 0.3863], ["Ga", 0.3333, 0.1667, 0.3863], ["Ga", 0.5, 0.5, 0.3863], ["Ga", 0.6667, 0.8333, 0.3863], ["Ga", 0.5, 0.0, 0.3863], ["Ga", 0.6667, 0.3333, 0.3863], ["Ga", 0.8333, 0.6667, 0.3863], ["Ga", 0.8333, 0.1667, 0.3863], ["N", 0.1667, 0.6667, 0.3723], ["N", 0.3333, 1.0, 0.3723], ["N", 0.1667, 0.1667, 0.3723], ["N", 0.3333, 0.5, 0.3723], ["N", 0.5, 0.8333, 0.3723], ["N", 0.5, 0.3333, 0.3723], ["N", 0.6667, 0.6667, 0.3723], ["N", 0.8333, 1.0, 0.3723], ["N", 0.6667, 0.1667, 0.3723], ["N", 0.8333, 0.5, 0.3723], ["N", 0.0, 0.8333, 0.3723], ["N", 1.0, 0.3333, 0.3723], ["H", 0.3333, 1.0, 0.35], ["H", 0.1667, 0.1667, 0.35], ["H", 0.3333, 0.5, 0.35], ["H", 0.5, 0.8333, 0.35], ["H", 0.6667, 0.6667, 0.35], ["H", 0.6667, 0.1667, 0.35], ["H", 0.8333, 0.5, 0.35], ["H", 0.0, 0.8333, 0.35], ["H", 1.0, 0.3333, 0.35], ["Ga", 0.9971, 0.4985, 0.0019], ["Ga", 0.164, 0.8284, 0.0012], ["Ga", 0.9977, 0.9988, 0.0003], ["Ga", 0.1624, 0.3333, 0.0074], ["Ga", 0.334, 0.6698, 0.0024], ["Ga", 0.3331, 0.1659, 0.0056], ["Ga", 0.4915, 0.4965, 0.9976], ["Ga", 0.6631, 0.8284, 0.9981], ["Ga", 0.4968, 0.0012, 0.0012], ["Ga", 0.664, 0.335, 0.9973], ["Ga", 0.8314, 0.6698, 0.9998], ["Ga", 0.8246, 0.1614, 0.996], ["N", 0.1633, 0.6635, 0.016], ["N", 0.3273, 0.9951, 0.0155], ["N", 0.1624, 0.1664, 0.0155], ["N", 0.331, 0.4989, 0.0144], ["N", 0.5004, 0.8351, 0.0147], ["N", 0.5005, 0.3373, 0.014], ["N", 0.6586, 0.6602, 0.0133], ["N", 0.8314, 0.9993, 0.0125], ["N", 0.666, 0.1707, 0.0135], ["N", 0.8305, 0.5006, 0.0132], ["N", 0.0, 0.8347, 0.0142], ["N", 0.9922, 0.3274, 0.0135], ["Ga", 0.1663, 0.6665, 0.0578], ["Ga", 0.3328, 0.9979, 0.0578], ["Ga", 0.1653, 0.165, 0.0584], ["Ga", 0.3355, 0.5013, 0.0577], ["Ga", 0.5013, 0.8344, 0.0569], ["Ga", 0.5025, 0.3359, 0.0567], ["Ga", 0.6655, 0.6662, 0.056], ["Ga", 0.8325, 0.0001, 0.0557], ["Ga", 0.6673, 0.1681, 0.056], ["Ga", 0.832, 0.5, 0.0562], ["Ga", 1.0, 0.8332, 0.0569], ["Ga", 0.9965, 0.3318, 0.0573], ["N", 0.0, 0.5, 0.0708], ["N", 0.1667, 0.8333, 0.0708], ["N", 0.0, 0.0, 0.0708], ["N", 0.1667, 0.3333, 0.0708], ["N", 0.3333, 0.6667, 0.0708], ["N", 0.3333, 0.1667, 0.0708], ["N", 0.5, 0.5, 0.0708], ["N", 0.6667, 0.8333, 0.0708], ["N", 0.5, 0.0, 0.0708], ["N", 0.6667, 0.3333, 0.0708], ["N", 0.8333, 0.6667, 0.0708], ["N", 0.8333, 0.1667, 0.0708], ["Ga", 0.0, 0.5, 0.1136], ["Ga", 0.1667, 0.8333, 0.1136], ["Ga", 0.0, 0.0, 0.1136], ["Ga", 0.1667, 0.3333, 0.1136], ["Ga", 0.3333, 0.6667, 0.1136], ["Ga", 0.3333, 0.1667, 0.1136], ["Ga", 0.5, 0.5, 0.1136], ["Ga", 0.6667, 0.8333, 0.1136], ["Ga", 0.5, 0.0, 0.1136], ["Ga", 0.6667, 0.3333, 0.1136], ["Ga", 0.8333, 0.6667, 0.1136], ["Ga", 0.8333, 0.1667, 0.1136], ["N", 0.1667, 0.6667, 0.1276], ["N", 0.3333, 1.0, 0.1276], ["N", 0.1667, 0.1667, 0.1276], ["N", 0.3333, 0.5, 0.1276], ["N", 0.5, 0.8333, 0.1276], ["N", 0.5, 0.3333, 0.1276], ["N", 0.6667, 0.6667, 0.1276], ["N", 0.8333, 1.0, 0.1276], ["N", 0.6667, 0.1667, 0.1276], ["N", 0.8333, 0.5, 0.1276], ["N", 0.0, 0.8333, 0.1276], ["N", 1.0, 0.3333, 0.1276], ["Ga", 0.1667, 0.6667, 0.1703], ["Ga", 0.3333, 1.0, 0.1703], ["Ga", 0.1667, 0.1667, 0.1703], ["Ga", 0.3333, 0.5, 0.1703], ["Ga", 0.5, 0.8333, 0.1703], ["Ga", 0.5, 0.3333, 0.1703], ["Ga", 0.6667, 0.6667, 0.1703], ["Ga", 0.8333, 1.0, 0.1703], ["Ga", 0.6667, 0.1667, 0.1703], ["Ga", 0.8333, 0.5, 0.1703], ["Ga", 0.0, 0.8333, 0.1703], ["Ga", 1.0, 0.3333, 0.1703], ["N", 0.0, 0.5, 0.1843], ["N", 0.1667, 0.8333, 0.1843], ["N", 0.0, 0.0, 0.1843], ["N", 0.1667, 0.3333, 0.1843], ["N", 0.3333, 0.6667, 0.1843], ["N", 0.3333, 0.1667, 0.1843], ["N", 0.5, 0.5, 0.1843], ["N", 0.6667, 0.8333, 0.1843], ["N", 0.5, 0.0, 0.1843], ["N", 0.6667, 0.3333, 0.1843], ["N", 0.8333, 0.6667, 0.1843], ["N", 0.8333, 0.1667, 0.1843], ["Ga", 0.0, 0.5, 0.2271], ["Ga", 0.1667, 0.8333, 0.2271], ["Ga", 0.0, 0.0, 0.2271], ["Ga", 0.1667, 0.3333, 0.2271], ["Ga", 0.3333, 0.6667, 0.2271], ["Ga", 0.3333, 0.1667, 0.2271], ["Ga", 0.5, 0.5, 0.2271], ["Ga", 0.6667, 0.8333, 0.2271], ["Ga", 0.5, 0.0, 0.2271], ["Ga", 0.6667, 0.3333, 0.2271], ["Ga", 0.8333, 0.6667, 0.2271], ["Ga", 0.8333, 0.1667, 0.2271], ["N", 0.1667, 0.6667, 0.2411], ["N", 0.3333, 1.0, 0.2411], ["N", 0.1667, 0.1667, 0.2411], ["N", 0.3333, 0.5, 0.2411], ["N", 0.5, 0.8333, 0.2411], ["N", 0.5, 0.3333, 0.2411], ["N", 0.6667, 0.6667, 0.2411], ["N", 0.8333, 1.0, 0.2411], ["N", 0.6667, 0.1667, 0.2411], ["N", 0.8333, 0.5, 0.2411], ["N", 0.0, 0.8333, 0.2411], ["N", 1.0, 0.3333, 0.2411], ["H", 0.3333, 1.0, 0.2634], ["H", 0.1667, 0.1667, 0.2634], ["H", 0.3333, 0.5, 0.2634], ["H", 0.5, 0.8333, 0.2634], ["H", 0.6667, 0.6667, 0.2634], ["H", 0.6667, 0.1667, 0.2634], ["H", 0.8333, 0.5, 0.2634], ["H", 0.0, 0.8333, 0.2634], ["H", 1.0, 0.3333, 0.2634], ["O", 0.8072, 0.1629, 0.9561], ["Dy", 0.7475, 0.5329, 0.7511], ["Dy", 0.9774, 0.8101, 0.7976], ["O", 0.6506, 0.8208, 0.9593], ["Si", 0.967, 0.4006, 0.7275], ["O", 0.3138, 0.4274, 0.7048], ["Dy", 0.6774, 0.5592, 0.9309], ["O", 0.1617, 0.8255, 0.6531], ["O", 0.0364, 0.6767, 0.828], ["O", 0.7579, 0.4157, 0.7981], ["O", 0.9518, 0.9198, 0.8926], ["O", 0.8323, 0.6331, 0.7104], ["O", 0.6403, 0.1743, 0.9075], ["Dy", 0.7062, 0.6813, 0.6816], ["Si", 0.1656, 0.645, 0.9508], ["O", 0.8317, 0.7654, 0.8341], ["O", 0.4961, 0.0046, 0.6565], ["O", 0.2086, 0.285, 0.9382], ["Dy", 0.8398, 0.3528, 0.9269], ["O", 0.2563, 0.6827, 0.8643], ["O", 0.677, 0.9474, 0.8907], ["Dy", 0.1699, 0.2994, 0.7455], ["O", 0.9694, 0.6369, 0.7667], ["Dy", 0.4681, 0.1568, 0.932], ["O", 0.8056, 0.3587, 0.7245], ["O", 0.6817, 0.0256, 0.7108], ["O", 0.5259, 0.8829, 0.8318], ["O", 0.2218, 0.8965, 0.7836], ["O", 0.2158, 0.2269, 0.7835], ["Dy", 0.6167, 0.9612, 0.9352], ["O", 0.8813, 0.9069, 0.7037], ["O", 0.5719, 0.8851, 0.7696], ["Dy", 0.1617, 0.0224, 0.8682], ["O", 0.4997, 0.608, 0.8341], ["O", 0.461, 0.491, 0.9559], ["O", 0.4915, 0.1649, 0.7062], ["O", 0.5564, 0.472, 0.7197], ["Si", 0.2437, 0.7655, 0.8922], ["O", 0.5391, 0.6962, 0.7131], ["Dy", 0.5071, 0.4583, 0.8625], ["O", 0.0449, 0.0187, 0.96], ["O", 0.8529, 0.6849, 0.651], ["Dy", 0.5109, 0.8389, 0.6814], ["O", 0.8293, 0.0451, 0.8406], ["O", 0.6906, 0.6929, 0.7697], ["O", 0.3609, 0.8601, 0.7155], ["O", 0.3064, 0.6571, 0.9633], ["O", 0.5224, 0.5183, 0.655], ["O", 0.3111, 0.1525, 0.6541], ["Dy", 0.9095, 0.0997, 0.8848], ["O", 0.8181, 0.1629, 0.6533], ["Dy", 0.174, 0.4753, 0.6756], ["Dy", 0.1542, 0.4375, 0.8715], ["Dy", 0.7586, 0.9011, 0.7484], ["O", 0.3457, 0.486, 0.8989], ["Si", 0.6565, 0.341, 0.8262], ["O", 0.4861, 0.0164, 0.9622], ["O", 0.062, 0.3778, 0.8278], ["O", 0.1489, 0.7815, 0.9606], ["O", 0.5228, 0.1166, 0.7824], ["O", 0.6585, 0.3537, 0.9569], ["O", 0.4652, 0.3499, 0.912], ["O", 0.0222, 0.5026, 0.9614], ["Dy", 0.0327, 0.1656, 0.8147], ["O", 0.6685, 0.2059, 0.8365], ["O", 0.0278, 0.3913, 0.7593], ["O", 0.0002, 0.2946, 0.7076], ["Dy", 0.9474, 0.1133, 0.6797], ["Dy", 0.9939, 0.6611, 0.6802], ["Dy", 0.4598, 0.3296, 0.6798], ["Dy", 0.546, 0.0343, 0.8677], ["Dy", 0.0063, 0.8225, 0.9287], ["O", 0.1064, 0.0103, 0.8225], ["O", 0.1278, 0.2101, 0.865], ["Dy", 0.9953, 0.4935, 0.8], ["O", 0.171, 0.6352, 0.9159], ["O", 0.8664, 0.5731, 0.9126], ["Dy", 0.5249, 0.0334, 0.741], ["O", 0.6679, 0.6377, 0.8869], ["O", 0.1117, 0.8669, 0.7124], ["Si", 0.3657, 0.4083, 0.9265], ["O", 0.8383, 0.7041, 0.9608], ["O", 0.1214, 0.282, 0.6527], ["O", 0.3374, 0.6666, 0.6555], ["O", 0.0059, 0.4971, 0.654], ["Dy", 0.2796, 0.8037, 0.8228], ["O", 0.3886, 0.8992, 0.9038], ["O", 0.4943, 0.3101, 0.8246], ["Dy", 0.1851, 0.7426, 0.7492], ["Dy", 0.3056, 0.9861, 0.6822], ["Si", 0.4519, 0.5345, 0.7244], ["Dy", 0.6766, 0.805, 0.8546], ["Dy", 0.4764, 0.6697, 0.7899], ["O", 0.0806, 0.5561, 0.7135], ["Dy", 0.3297, 0.1183, 0.8003], ["O", 0.9671, 0.3177, 0.8963], ["O", 0.9754, 0.9181, 0.7557], ["O", 0.7088, 0.4476, 0.8545], ["Si", 0.1923, 0.133, 0.9454], ["O", 0.121, 0.8066, 0.8875], ["O", 0.326, 0.1713, 0.966], ["Dy", 0.8837, 0.653, 0.8651], ["O", 0.3801, 0.5066, 0.7562], ["O", 0.1198, 0.1144, 0.7147], ["O", 0.3444, 0.0116, 0.8466], ["O", 0.2233, 0.0591, 0.9183], ["Dy", 0.6951, 0.2132, 0.6832], ["O", 0.8626, 0.0827, 0.7791], ["O", 0.6833, 0.8449, 0.6554], ["Dy", 0.6794, 0.0587, 0.8037], ["O", 0.2565, 0.6604, 0.7873], ["O", 0.6413, 0.3361, 0.6553], ["Si", 0.0272, 0.9464, 0.7223]]}, "structure_after_r2scan": {"lattice_angstrom": [[9.567, 5.524, 0.0], [-9.567, 5.524, 0.0], [0.0, 0.0, 45.743]], "sites_fractional": [["Ga", 0.0009, 0.499, 0.614], ["Ga", 0.1697, 0.832, 0.6132], ["Ga", 0.0014, 0.9979, 0.6044], ["Ga", 0.1615, 0.3252, 0.6133], ["Ga", 0.3356, 0.6682, 0.6148], ["Ga", 0.3339, 0.1645, 0.614], ["Ga", 0.5038, 0.5037, 0.615], ["Ga", 0.6707, 0.8339, 0.615], ["Ga", 0.5022, 0.0023, 0.6153], ["Ga", 0.6648, 0.3361, 0.6149], ["Ga", 0.8348, 0.6659, 0.6121], ["Ga", 0.8331, 0.1706, 0.6133], ["N", 0.1688, 0.6655, 0.5993], ["N", 0.3358, 0.9999, 0.5995], ["N", 0.1691, 0.1651, 0.5983], ["N", 0.3318, 0.4971, 0.601], ["N", 0.5037, 0.8352, 0.6006], ["N", 0.4981, 0.3341, 0.5998], ["N", 0.6687, 0.6688, 0.5991], ["N", 0.8348, 0.002, 0.5994], ["N", 0.6656, 0.1687, 0.5999], ["N", 0.8336, 0.498, 0.5995], ["N", 0.0033, 0.8324, 0.5979], ["N", 0.0, 0.3329, 0.5988], ["Ga", 0.1671, 0.666, 0.5571], ["Ga", 0.3343, 0.0002, 0.5572], ["Ga", 0.1696, 0.169, 0.5555], ["Ga", 0.3337, 0.5002, 0.5578], ["Ga", 0.5, 0.8337, 0.5577], ["Ga", 0.5003, 0.334, 0.5574], ["Ga", 0.6662, 0.6668, 0.5569], ["Ga", 0.8309, 0.0001, 0.556], ["Ga", 0.6656, 0.1671, 0.5573], ["Ga", 0.8331, 0.4986, 0.557], ["Ga", 0.0006, 0.831, 0.5554], ["Ga", 1.0, 0.3338, 0.5567], ["N", 0.0, 0.5, 0.5426], ["N", 0.1667, 0.8333, 0.5426], ["N", 0.0, 0.0, 0.5426], ["N", 0.1667, 0.3333, 0.5426], ["N", 0.3333, 0.6667, 0.5426], ["N", 0.3333, 0.1667, 0.5426], ["N", 0.5, 0.5, 0.5426], ["N", 0.6667, 0.8333, 0.5426], ["N", 0.5, 0.0, 0.5426], ["N", 0.6667, 0.3333, 0.5426], ["N", 0.8333, 0.6667, 0.5426], ["N", 0.8333, 0.1667, 0.5426], ["Ga", 0.0, 0.5, 0.4998], ["Ga", 0.1667, 0.8333, 0.4998], ["Ga", 0.0, 0.0, 0.4998], ["Ga", 0.1667, 0.3333, 0.4998], ["Ga", 0.3333, 0.6667, 0.4998], ["Ga", 0.3333, 0.1667, 0.4998], ["Ga", 0.5, 0.5, 0.4998], ["Ga", 0.6667, 0.8333, 0.4998], ["Ga", 0.5, 0.0, 0.4998], ["Ga", 0.6667, 0.3333, 0.4998], ["Ga", 0.8333, 0.6667, 0.4998], ["Ga", 0.8333, 0.1667, 0.4998], ["N", 0.1667, 0.6667, 0.4858], ["N", 0.3333, 1.0, 0.4858], ["N", 0.1667, 0.1667, 0.4858], ["N", 0.3333, 0.5, 0.4858], ["N", 0.5, 0.8333, 0.4858], ["N", 0.5, 0.3333, 0.4858], ["N", 0.6667, 0.6667, 0.4858], ["N", 0.8333, 1.0, 0.4858], ["N", 0.6667, 0.1667, 0.4858], ["N", 0.8333, 0.5, 0.4858], ["N", 0.0, 0.8333, 0.4858], ["N", 1.0, 0.3333, 0.4858], ["Ga", 0.1667, 0.6667, 0.443], ["Ga", 0.3333, 1.0, 0.443], ["Ga", 0.1667, 0.1667, 0.443], ["Ga", 0.3333, 0.5, 0.443], ["Ga", 0.5, 0.8333, 0.443], ["Ga", 0.5, 0.3333, 0.443], ["Ga", 0.6667, 0.6667, 0.443], ["Ga", 0.8333, 1.0, 0.443], ["Ga", 0.6667, 0.1667, 0.443], ["Ga", 0.8333, 0.5, 0.443], ["Ga", 0.0, 0.8333, 0.443], ["Ga", 1.0, 0.3333, 0.443], ["N", 0.0, 0.5, 0.4291], ["N", 0.1667, 0.8333, 0.4291], ["N", 0.0, 0.0, 0.4291], ["N", 0.1667, 0.3333, 0.4291], ["N", 0.3333, 0.6667, 0.4291], ["N", 0.3333, 0.1667, 0.4291], ["N", 0.5, 0.5, 0.4291], ["N", 0.6667, 0.8333, 0.4291], ["N", 0.5, 0.0, 0.4291], ["N", 0.6667, 0.3333, 0.4291], ["N", 0.8333, 0.6667, 0.4291], ["N", 0.8333, 0.1667, 0.4291], ["Ga", 0.0, 0.5, 0.3863], ["Ga", 0.1667, 0.8333, 0.3863], ["Ga", 0.0, 0.0, 0.3863], ["Ga", 0.1667, 0.3333, 0.3863], ["Ga", 0.3333, 0.6667, 0.3863], ["Ga", 0.3333, 0.1667, 0.3863], ["Ga", 0.5, 0.5, 0.3863], ["Ga", 0.6667, 0.8333, 0.3863], ["Ga", 0.5, 0.0, 0.3863], ["Ga", 0.6667, 0.3333, 0.3863], ["Ga", 0.8333, 0.6667, 0.3863], ["Ga", 0.8333, 0.1667, 0.3863], ["N", 0.1667, 0.6667, 0.3723], ["N", 0.3333, 1.0, 0.3723], ["N", 0.1667, 0.1667, 0.3723], ["N", 0.3333, 0.5, 0.3723], ["N", 0.5, 0.8333, 0.3723], ["N", 0.5, 0.3333, 0.3723], ["N", 0.6667, 0.6667, 0.3723], ["N", 0.8333, 1.0, 0.3723], ["N", 0.6667, 0.1667, 0.3723], ["N", 0.8333, 0.5, 0.3723], ["N", 0.0, 0.8333, 0.3723], ["N", 1.0, 0.3333, 0.3723], ["H", 0.3333, 1.0, 0.35], ["H", 0.1667, 0.1667, 0.35], ["H", 0.3333, 0.5, 0.35], ["H", 0.5, 0.8333, 0.35], ["H", 0.6667, 0.6667, 0.35], ["H", 0.6667, 0.1667, 0.35], ["H", 0.8333, 0.5, 0.35], ["H", 0.0, 0.8333, 0.35], ["H", 1.0, 0.3333, 0.35], ["Ga", 0.9989, 0.4998, 0.0013], ["Ga", 0.1653, 0.8295, 0.0008], ["Ga", 0.9996, 0.9997, 0.9997], ["Ga", 0.1641, 0.3341, 0.0065], ["Ga", 0.3355, 0.6707, 0.0021], ["Ga", 0.3352, 0.1671, 0.005], ["Ga", 0.4938, 0.4977, 0.997], ["Ga", 0.6648, 0.8297, 0.998], ["Ga", 0.4985, 0.0018, 0.0006], ["Ga", 0.6659, 0.3356, 0.9966], ["Ga", 0.8325, 0.6706, 0.9989], ["Ga", 0.8265, 0.1626, 0.9957], ["N", 0.1647, 0.6649, 0.0158], ["N", 0.3291, 0.9961, 0.0152], ["N", 0.1643, 0.1674, 0.0151], ["N", 0.3328, 0.4998, 0.014], ["N", 0.5016, 0.8359, 0.0145], ["N", 0.5022, 0.3381, 0.0137], ["N", 0.6603, 0.6611, 0.013], ["N", 0.8338, 0.0007, 0.0125], ["N", 0.6674, 0.1713, 0.0133], ["N", 0.8323, 0.5017, 0.0128], ["N", 0.0011, 0.8353, 0.0139], ["N", 0.9943, 0.3291, 0.0133], ["Ga", 0.1663, 0.6667, 0.0575], ["Ga", 0.333, 0.998, 0.0574], ["Ga", 0.1654, 0.1652, 0.058], ["Ga", 0.3356, 0.5014, 0.0573], ["Ga", 0.5014, 0.8346, 0.0567], ["Ga", 0.5028, 0.3362, 0.0564], ["Ga", 0.6657, 0.6661, 0.0557], ["Ga", 0.8328, 0.0003, 0.0555], ["Ga", 0.6673, 0.1681, 0.0557], ["Ga", 0.8321, 0.5001, 0.0558], ["Ga", 1.0, 0.8332, 0.0565], ["Ga", 0.9968, 0.332, 0.0569], ["N", 0.0, 0.5, 0.0708], ["N", 0.1667, 0.8333, 0.0708], ["N", 0.0, 0.0, 0.0708], ["N", 0.1667, 0.3333, 0.0708], ["N", 0.3333, 0.6667, 0.0708], ["N", 0.3333, 0.1667, 0.0708], ["N", 0.5, 0.5, 0.0708], ["N", 0.6667, 0.8333, 0.0708], ["N", 0.5, 0.0, 0.0708], ["N", 0.6667, 0.3333, 0.0708], ["N", 0.8333, 0.6667, 0.0708], ["N", 0.8333, 0.1667, 0.0708], ["Ga", 0.0, 0.5, 0.1136], ["Ga", 0.1667, 0.8333, 0.1136], ["Ga", 0.0, 0.0, 0.1136], ["Ga", 0.1667, 0.3333, 0.1136], ["Ga", 0.3333, 0.6667, 0.1136], ["Ga", 0.3333, 0.1667, 0.1136], ["Ga", 0.5, 0.5, 0.1136], ["Ga", 0.6667, 0.8333, 0.1136], ["Ga", 0.5, 0.0, 0.1136], ["Ga", 0.6667, 0.3333, 0.1136], ["Ga", 0.8333, 0.6667, 0.1136], ["Ga", 0.8333, 0.1667, 0.1136], ["N", 0.1667, 0.6667, 0.1276], ["N", 0.3333, 1.0, 0.1276], ["N", 0.1667, 0.1667, 0.1276], ["N", 0.3333, 0.5, 0.1276], ["N", 0.5, 0.8333, 0.1276], ["N", 0.5, 0.3333, 0.1276], ["N", 0.6667, 0.6667, 0.1276], ["N", 0.8333, 1.0, 0.1276], ["N", 0.6667, 0.1667, 0.1276], ["N", 0.8333, 0.5, 0.1276], ["N", 0.0, 0.8333, 0.1276], ["N", 1.0, 0.3333, 0.1276], ["Ga", 0.1667, 0.6667, 0.1703], ["Ga", 0.3333, 1.0, 0.1703], ["Ga", 0.1667, 0.1667, 0.1703], ["Ga", 0.3333, 0.5, 0.1703], ["Ga", 0.5, 0.8333, 0.1703], ["Ga", 0.5, 0.3333, 0.1703], ["Ga", 0.6667, 0.6667, 0.1703], ["Ga", 0.8333, 1.0, 0.1703], ["Ga", 0.6667, 0.1667, 0.1703], ["Ga", 0.8333, 0.5, 0.1703], ["Ga", 0.0, 0.8333, 0.1703], ["Ga", 1.0, 0.3333, 0.1703], ["N", 0.0, 0.5, 0.1843], ["N", 0.1667, 0.8333, 0.1843], ["N", 0.0, 0.0, 0.1843], ["N", 0.1667, 0.3333, 0.1843], ["N", 0.3333, 0.6667, 0.1843], ["N", 0.3333, 0.1667, 0.1843], ["N", 0.5, 0.5, 0.1843], ["N", 0.6667, 0.8333, 0.1843], ["N", 0.5, 0.0, 0.1843], ["N", 0.6667, 0.3333, 0.1843], ["N", 0.8333, 0.6667, 0.1843], ["N", 0.8333, 0.1667, 0.1843], ["Ga", 0.0, 0.5, 0.2271], ["Ga", 0.1667, 0.8333, 0.2271], ["Ga", 0.0, 0.0, 0.2271], ["Ga", 0.1667, 0.3333, 0.2271], ["Ga", 0.3333, 0.6667, 0.2271], ["Ga", 0.3333, 0.1667, 0.2271], ["Ga", 0.5, 0.5, 0.2271], ["Ga", 0.6667, 0.8333, 0.2271], ["Ga", 0.5, 0.0, 0.2271], ["Ga", 0.6667, 0.3333, 0.2271], ["Ga", 0.8333, 0.6667, 0.2271], ["Ga", 0.8333, 0.1667, 0.2271], ["N", 0.1667, 0.6667, 0.2411], ["N", 0.3333, 1.0, 0.2411], ["N", 0.1667, 0.1667, 0.2411], ["N", 0.3333, 0.5, 0.2411], ["N", 0.5, 0.8333, 0.2411], ["N", 0.5, 0.3333, 0.2411], ["N", 0.6667, 0.6667, 0.2411], ["N", 0.8333, 1.0, 0.2411], ["N", 0.6667, 0.1667, 0.2411], ["N", 0.8333, 0.5, 0.2411], ["N", 0.0, 0.8333, 0.2411], ["N", 1.0, 0.3333, 0.2411], ["H", 0.3333, 1.0, 0.2634], ["H", 0.1667, 0.1667, 0.2634], ["H", 0.3333, 0.5, 0.2634], ["H", 0.5, 0.8333, 0.2634], ["H", 0.6667, 0.6667, 0.2634], ["H", 0.6667, 0.1667, 0.2634], ["H", 0.8333, 0.5, 0.2634], ["H", 0.0, 0.8333, 0.2634], ["H", 1.0, 0.3333, 0.2634], ["O", 0.8127, 0.1659, 0.9559], ["Dy", 0.7583, 0.5399, 0.7513], ["Dy", 0.9911, 0.8162, 0.7972], ["O", 0.6565, 0.8262, 0.9593], ["Si", 0.9773, 0.4052, 0.7275], ["O", 0.3233, 0.4297, 0.7045], ["Dy", 0.6831, 0.5548, 0.9299], ["O", 0.1682, 0.8298, 0.6528], ["O", 0.0483, 0.6828, 0.8274], ["O", 0.7694, 0.4168, 0.7972], ["O", 0.9575, 0.9228, 0.8912], ["O", 0.8423, 0.6374, 0.7104], ["O", 0.6483, 0.1792, 0.9067], ["Dy", 0.7136, 0.6824, 0.6819], ["Si", 0.1684, 0.6486, 0.9504], ["O", 0.8418, 0.7705, 0.833], ["O", 0.5013, 0.0047, 0.656], ["O", 0.2142, 0.2865, 0.9379], ["Dy", 0.8469, 0.3555, 0.9259], ["O", 0.2658, 0.689, 0.864], ["O", 0.6849, 0.9515, 0.89], ["Dy", 0.1796, 0.3035, 0.7453], ["O", 0.9809, 0.6416, 0.7662], ["Dy", 0.4704, 0.153, 0.9308], ["O", 0.8165, 0.3648, 0.7242], ["O", 0.6948, 0.0295, 0.7099], ["O", 0.5365, 0.8856, 0.8308], ["O", 0.2317, 0.9003, 0.7831], ["O", 0.2253, 0.2279, 0.7827], ["Dy", 0.628, 0.968, 0.9347], ["O", 0.8927, 0.9095, 0.7028], ["O", 0.5838, 0.8906, 0.7688], ["Dy", 0.1694, 0.0262, 0.8674], ["O", 0.511, 0.6117, 0.8337], ["O", 0.4666, 0.4922, 0.9554], ["O", 0.5028, 0.1676, 0.7057], ["O", 0.5665, 0.4766, 0.7196], ["Si", 0.2498, 0.771, 0.8916], ["O", 0.546, 0.6988, 0.7126], ["Dy", 0.5166, 0.4605, 0.8614], ["O", 0.0481, 0.0195, 0.9594], ["O", 0.8595, 0.6837, 0.6509], ["Dy", 0.52, 0.842, 0.6811], ["O", 0.8389, 0.0487, 0.8397], ["O", 0.696, 0.6963, 0.7683], ["O", 0.372, 0.8639, 0.715], ["O", 0.3086, 0.6597, 0.963], ["O", 0.5306, 0.5185, 0.6547], ["O", 0.3198, 0.155, 0.654], ["Dy", 0.9168, 0.1033, 0.8835], ["O", 0.8231, 0.1639, 0.653], ["Dy", 0.1818, 0.4773, 0.6758], ["Dy", 0.1632, 0.4398, 0.8709], ["Dy", 0.7696, 0.9051, 0.7477], ["O", 0.3537, 0.4881, 0.8984], ["Si", 0.6678, 0.3446, 0.8255], ["O", 0.4919, 0.0169, 0.9615], ["O", 0.0746, 0.3826, 0.8271], ["O", 0.1515, 0.785, 0.9602], ["O", 0.5317, 0.1173, 0.7821], ["O", 0.6622, 0.3534, 0.9562], ["O", 0.4696, 0.3492, 0.9114], ["O", 0.0253, 0.5056, 0.9608], ["Dy", 0.0438, 0.1705, 0.8141], ["O", 0.6779, 0.2087, 0.836], ["O", 0.0392, 0.3969, 0.7591], ["O", 0.0076, 0.2979, 0.7074], ["Dy", 0.9514, 0.1154, 0.6803], ["Dy", 0.0038, 0.6652, 0.6803], ["Dy", 0.4677, 0.3307, 0.6802], ["Dy", 0.5548, 0.0371, 0.867], ["Dy", 0.0084, 0.824, 0.9277], ["O", 0.1173, 0.0156, 0.8218], ["O", 0.1374, 0.2146, 0.8643], ["Dy", 0.0064, 0.4989, 0.7997], ["O", 0.1767, 0.642, 0.9155], ["O", 0.8743, 0.5743, 0.912], ["Dy", 0.5357, 0.0354, 0.7405], ["O", 0.6783, 0.6387, 0.8859], ["O", 0.1226, 0.8708, 0.7121], ["Si", 0.3718, 0.4096, 0.926], ["O", 0.8402, 0.7033, 0.96], ["O", 0.1259, 0.2835, 0.6527], ["O", 0.3444, 0.6686, 0.6553], ["O", 0.0129, 0.4992, 0.6539], ["Dy", 0.291, 0.8087, 0.8222], ["O", 0.3934, 0.9079, 0.903], ["O", 0.5064, 0.3153, 0.8235], ["Dy", 0.1963, 0.7464, 0.7491], ["Dy", 0.3148, 0.9884, 0.6821], ["Si", 0.4608, 0.5378, 0.7244], ["Dy", 0.6865, 0.8074, 0.8543], ["Dy", 0.4882, 0.6762, 0.7894], ["O", 0.0916, 0.5595, 0.7131], ["Dy", 0.3406, 0.1223, 0.8], ["O", 0.9748, 0.321, 0.8952], ["O", 0.9841, 0.9194, 0.7552], ["O", 0.7203, 0.4531, 0.8533], ["Si", 0.1964, 0.1336, 0.9449], ["O", 0.1258, 0.8101, 0.8865], ["O", 0.3298, 0.1693, 0.9654], ["Dy", 0.8931, 0.6585, 0.8642], ["O", 0.388, 0.5108, 0.7561], ["O", 0.1304, 0.1186, 0.7146], ["O", 0.3537, 0.0161, 0.8458], ["O", 0.2261, 0.0598, 0.9176], ["Dy", 0.7069, 0.2198, 0.6836], ["O", 0.8749, 0.0871, 0.7782], ["O", 0.691, 0.8452, 0.655], ["Dy", 0.691, 0.0627, 0.803], ["O", 0.2677, 0.6661, 0.7866], ["O", 0.6464, 0.3351, 0.6549], ["Si", 0.038, 0.9504, 0.722]]}, "definitions": "The barrier for holes is the channel's valence edge less the insulator's, and that for electrons is the insulator's conduction edge less the channel's. By our own rule, the glass's valence edge passes over one filled level for every 20 anions, which in oxides usually puts it 0.2 to 0.7 eV under the highest, and with nitrogen can put it further. Its conduction edge passes over up to as many empty levels that are spread over fewer than ten atoms.", "run_times": ["r²SCAN and HSE06 on the channel's crystal in our DFT code (4 atoms): 11 s on 16 vCPUs (Intel Xeon).", "melt, quench and vibrations of the glass with PET-MAD, 6 runs (104 atoms): 2,718 to 3,386 s each on 4 vCPUs (AMD EPYC).", "r²SCAN relaxation of the glass in our DFT code, 6 runs (104 atoms): 102 to 587 s each on 16 vCPUs (AMD EPYC, Intel Xeon).", "levels of the glass in our DFT code, once with HSE06 and twice with dielectric-dependent PBE0, 6 runs (104 atoms): 257 to 673 s each on 16 vCPUs (AMD EPYC, Intel Xeon).", "melt and quench of the insulator on the channel with PET-MAD, 10 runs (281 atoms): 924 to 1,622 s each on 16 vCPUs (AMD EPYC, Intel Xeon).", "r²SCAN relaxation of the stack in our DFT code, 10 runs (371 atoms): 361 to 943 s each on 16 vCPUs (AMD EPYC, Intel Xeon)."]}